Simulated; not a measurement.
{"formula": "MgAu6Al5", "space_group": "Cmmm", "property": "Mössbauer parameters", "of": {"nucleus": "197Au"}, "method": {"name": "r²SCAN", "program": "dft", "known_error": "Those of linear gold(I) were 11 to 38% too small, and those of square-planar gold(III) up to 1.9 mm/s off, most of all where the measured one is near zero."}, "notes": ["Spin–orbit coupling is left out, which can move the gradients at and beside Au. In our tests it moved some heavy elements' by next to nothing, and Bi's in Bi₂Se₃ by over half.", "Where the asymmetry is near 1, the signs and Vzz's axis say little.", "The line was fitted to shifts from −1.47 to +2.45 mm/s, so one outside that range may be further off."], "caution": "Some of these results are doubtful; see the notes after them.", "values": {"sites": {"Au1": {"isomer_shift_mm_per_s": null, "quadrupole_splitting_mm_per_s": -0.09, "Vzz_1e21_V_per_m2": -0.75, "asymmetry": 0.86, "Vzz_axis": "along c"}, "Au2": {"isomer_shift_mm_per_s": null, "quadrupole_splitting_mm_per_s": 0.29, "Vzz_1e21_V_per_m2": 2.62, "asymmetry": 0.43, "Vzz_axis": "along c"}}}, "structure": {"cell": {"a": 4.462, "b": 13.441, "c": 6.516}, "sites": [["Mg", "2a", 0, 0, 0], ["Au", "4l", 0, 0.5, 0.2646], ["Au", "8n", 0, 0.1711, 0.2489], ["Al", "2d", 0, 0, 0.5], ["Al", "4i", 0, 0.3383, 0], ["Al", "4j", 0, 0.3333, 0.5]], "relaxed_in": "r²SCAN", "starting_structure": "a calculated one from the Alexandria database"}, "ground_state": {"method": "r²SCAN", "program": "dft", "energy_above_hull_meV_per_atom": 125, "magnetic_order": "none"}, "notes_on_the_results": {"notes": ["The parameters are for atoms at rest. Velocities are for the γ ray of 77.3 keV. The splitting has the sign of eQVzz, for the ground level's tabulated quadrupole moment Q of +547 mb (Stone, IAEA, INDC(NDS)-0833, 2021). A site's number counts its element's sites in the structure's order.", "At Au1 the isomer shift comes out as +4.11 mm/s.", "At Au1, a coarser mesh of k-points changes the quadrupole splitting by 0.01 mm/s.", "At Au2 the isomer shift comes out as +3.55 mm/s.", "By Löwdin's projections in the DFT code, Au1's d orbitals hold 9.64 electrons, and dxy + dx²−y² − (dxz + dyz)/2 − dz² is 0.00, with z along the axis of Vzz; Au2's d orbitals hold 9.62 electrons, and dxy + dx²−y² − (dxz + dyz)/2 − dz² is 0.00, with z along the axis of Vzz. These counts move charge from anions to cations, so they compare only between sites with like neighbours, and to about 0.03 electron. A positive imbalance makes Vzz more positive, but uneven p orbitals, which aren't counted, often outweigh it.", "The isomer shift is against a source in Pt, from the density at the nucleus by a straight line that is fitted to the measured shifts of 12 sites. It misses those by nearly a fifth of their range, so the shift isn't given as a value."]}, "run_times": {"this_property": ["r²SCAN single point with electric field gradients (12 atoms, 960 k-points): 1.9 min on 4 vCPUs (Intel Xeon).", "r²SCAN single point with electric field gradients on a coarser k-mesh as a check (12 atoms, 480 k-points): 34 s on 4 vCPUs (Intel Xeon).", "r²SCAN single point (12 atoms, 480 k-points): 23 s on 16 vCPUs (Intel Xeon).", "Together these used 16 vCPU-minutes."]}}